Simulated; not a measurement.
{"reaction": "Pb(OH) → Pb + OH", "what": "Loss of OH from hydroxolead as a radical, in the gas", "ligands": {"OH": "hydroxo"}, "about": "Each species is calculated as one uncharged molecule in vacuum, in its lowest form found, whatever its form in a real solid, liquid or vapour. Molecules are chosen to fill series, and some have never been made.", "series": ["Loss of OH from M(OH) as a radical, in the gas", "Loss of X from PbX as a radical, in the gas", "Loss of OH from Pb(OH)ₙ as a radical, in the gas"], "method": {"program": "The DFT code, in Gaussian basis sets, with all electrons and scalar relativity (X2C).", "structures": "Shapes, conformers and spins were searched with the learned potential OrbMol-v2. The lowest few of each spin were then relaxed in PBE0-D3(BJ), which also gave the harmonic vibrations. That used x2c-TZVPPall on C and H, and the energies' basis on other atoms.", "energies": "Single points on those structures, each with a search for lower electronic states, in x2c-TZVPPall (quadruple zeta from K on) with added diffuse functions, and with no counterpoise correction. Open shells are unrestricted, and so is a singlet where that lowers it. Each species has the spin that is lowest in ωB97M-V, which is the main method. ωB97M(2) is a double hybrid.", "CCSD(T)": "On restricted Hartree–Fock orbitals, in x2c-TZVPPall, plus MP2's change on going to x2c-QZVPPall with added diffuse functions. Hf to Hg instead have cc-pwCVTZ-PP and cc-pwCVQZ-PP, with core potentials. The valence is correlated, with any shells just under it, and the rest is frozen. It isn't extrapolated to a complete basis.", "thermal_terms": "An ideal gas at 1 bar, of rigid rotors with PBE0-D3(BJ)'s unscaled harmonic vibrations. The entropy of modes under about 100 cm⁻¹ is damped by Grimme's formula. Only one conformer counts, so entropies and free energies of floppy molecules are rough. All the methods share these terms, and the spin–orbit shift.", "charges_and_bond_orders": "Intrinsic charges and spin populations come from the DFT code's own form of intrinsic atomic orbitals, and bond orders are Wiberg–Mayer indices in similar orbitals.", "spin_orbit_coupling": "Its shift is that of self-consistent two-component PBE0, in a triple-zeta basis with spin–orbit core potentials on heavy atoms. A light degenerate radical has its first-order lowering instead, and a free F, Cl or Br atom has its hydride's shift plus that lowering (an atom's from the DFT code's built-in PBE atom)."}, "check_against_measurements": "This reaction counts as unchecked, as the check had too few cases like it. On 36 measured main-group bond enthalpies (nearly all to H, halogens or alkyls, and none of them to Ga or In), ωB97M-V is off by a mean of 10 kJ/mol (3.1%), and passes the marks that were set beforehand.", "check_of_the_search": "Of 139 random reactions that were searched again, with 2.5 times the effort and other random starts, 0 of 263 species and 2 of 32 saddles came out over 4 kJ/mol lower. The largest fall in a barrier was 41 kJ/mol (13%). The reaction enthalpies moved by a mean of 0.1 kJ/mol (0.04%). That leaves out 1 whose repeat hadn't ended.", "doubts": ["Pb has a degenerate ground state, whose spin–orbit lowering (about 110 kJ/mol to first order) is treated only roughly, and may be missed in part or wholly. Every method shares that error."], "products_less_reactants": {"enthalpy_at_298_K_kJ_per_mol": {"ωB97M-V": 266.7, "PBE0-D3(BJ)": 261.0, "r²SCAN-D4": 268.4, "ωB97M(2)": 273.0, "CCSD(T)": 266.6}, "agreement": "The 5 values agree on its sign. They span 12 kJ/mol, or 4% of ωB97M-V's.", "its_parts_kJ_per_mol": {"ωB97M-V electronic energy": 343.5, "spin–orbit shift": -73.3, "PBE0-D3(BJ) zero-point energy": -8.2, "heating to 298 K": 4.7}, "PBE0-D3(BJ)_entropy_at_298_K_J_per_mol_K": 91, "ωB97M-V_Gibbs_energy_at_1_bar_kJ_per_mol": {"298 K": 240, "500 K": 221, "700 K": 202}, "D3(BJ)_dispersion's_part_of_PBE0's_value_kJ_per_mol": 2.6}, "the_broken_bond_in_PBE0-D3(BJ)": {"ligand": "OH", "distances_Å": {"Pb–O": 2.089}, "bond_order": 0.92, "relaxed_force_constant_N_per_m": 252, "ligand's_intrinsic_charge_e": -0.48, "ligand's_Bader_charge_e": -0.61, "electronic_energy_to_part_the_unrelaxed_fragments_kJ_per_mol": 337, "their_relaxation_afterwards_kJ_per_mol": {"the rest": 0, "the ligand": 0}}, "ceilings_on_the_rate": {"method": "A rough ceiling, as no path was searched: the equilibrium constant, times the rate at which the two products would rejoin if every collision of hard spheres 5 Å across did so, and at most kT/h. A barrier to rejoining, a change of spin or the need to line up makes the real rate lower, perhaps by powers of ten. It's the forward rate alone, in the high-pressure limit, so a small molecule at a reactor's pressure can be far slower, and a surface far faster. The rates aren't checked against measurements, and an error of 10 kJ/mol changes one 8-fold at 300 °C. The methods share their entropies, whose error can be tenfold too, and isn't in the spread.", "200 °C": {"log10_of_the_rate_per_s": {"ωB97M-V": -14.7, "PBE0-D3(BJ)": -14.1, "r²SCAN-D4": -14.9, "ωB97M(2)": -15.4, "CCSD(T)": -14.7}, "spread_across_methods_in_powers_of_ten": 1.3, "in_ωB97M-V": {"set_by": "the products' parting", "ΔH_kJ_per_mol": 268, "log10_of_the_prefactor_of_exp(−ΔH/RT)_per_s": 14.9}}, "300 °C": {"log10_of_the_rate_per_s": {"ωB97M-V": -9.6, "PBE0-D3(BJ)": -9.1, "r²SCAN-D4": -9.7, "ωB97M(2)": -10.1, "CCSD(T)": -9.6}, "spread_across_methods_in_powers_of_ten": 1.1, "in_ωB97M-V": {"set_by": "the products' parting", "ΔH_kJ_per_mol": 268, "log10_of_the_prefactor_of_exp(−ΔH/RT)_per_s": 14.9}}, "400 °C": {"log10_of_the_rate_per_s": {"ωB97M-V": -6.0, "PBE0-D3(BJ)": -5.5, "r²SCAN-D4": -6.1, "ωB97M(2)": -6.5, "CCSD(T)": -6.0}, "spread_across_methods_in_powers_of_ten": 0.9, "in_ωB97M-V": {"set_by": "the products' parting", "ΔH_kJ_per_mol": 269, "log10_of_the_prefactor_of_exp(−ΔH/RT)_per_s": 14.9}}}, "species": [{"species": "Pb(OH)", "name": "hydroxolead", "formula": "HOPb", "spin": "doublet", "⟨S²⟩_in_ωB97M-V": 0.753, "spins_tried": ["doublet", "quartet"], "starts_relaxed": {"by the learned potential": 18, "by DFT, until clearly higher": 6}, "in_PBE0-D3(BJ)": {"bonds_to_the_centre": [{"ligand": "OH", "count": 1, "distances_Å": {"Pb–O": 2.089}, "bond_order": 0.92, "relaxed_force_constant_N_per_m": 252, "ligand's_intrinsic_charge_e": -0.48}], "centre's_charge_e": {"intrinsic": 0.48, "Bader": 0.61}, "centre's_intrinsic_spin_population": 0.99, "dipole_moment_D": 2.17, "highest_filled_level_eV": -4.54, "orbital_gap_eV": 1.98, "zero_point_energy_kJ_per_mol": 30.7, "entropy_at_298_K_J_per_mol_K": 268, "strongest_harmonic_infrared_bands_[cm⁻¹,km/mol]": [[532, 115], [716, 53], [3893, 73]], "atoms_Å": "Pb 0.000 0.000 0.000; O -0.981 -0.056 1.844; H -1.204 -0.943 2.132"}}, {"species": "Pb", "name": "lead atom", "formula": "Pb", "spin": "triplet", "⟨S²⟩_in_ωB97M-V": 2.004, "spins_tried": ["singlet", "triplet"], "electronic_energies_of_other_low_spins_over_this_one_kJ_per_mol": {"broken-symmetry singlet (a mixture of spins, with ⟨S²⟩ = 1.01 in ωB97M-V)": {"ωB97M-V": 20.3, "PBE0-D3(BJ)": 26.5, "r²SCAN-D4": 22.1, "ωB97M(2)": 25.0}}, "in_PBE0-D3(BJ)": {"centre's_intrinsic_spin_population": 2.0, "dipole_moment_D": 0.0, "highest_filled_level_eV": -4.8, "orbital_gap_eV": 1.74, "zero_point_energy_kJ_per_mol": 0.0, "entropy_at_298_K_J_per_mol_K": 175, "atoms_Å": "Pb 0.000 0.000 0.000"}}, {"species": "OH", "name": "hydroxyl radical", "formula": "HO", "smiles": "[OH]", "spin": "doublet", "⟨S²⟩_in_ωB97M-V": 0.753}], "run_times": ["search over shapes, conformers and spins, with the learned potential OrbMol-v2, 2 runs (2 to 3 atoms): 14 s each on 4 vCPUs (AMD EPYC, Intel Xeon).", "PBE0-D3(BJ) relaxations and vibrations, in the DFT code, 3 runs (1 to 3 atoms): 5 to 306 s each on 4 vCPUs (AMD EPYC).", "single points in four functionals, with PBE0's charges and bond orders, in the DFT code, 4 runs (1 to 3 atoms): 8 to 70 s each on 4 vCPUs (AMD EPYC).", "PBE0 single points without and with spin–orbit coupling, in the DFT code, 3 runs (1 to 3 atoms): 4 to 17 s each on 4 vCPUs (AMD EPYC).", "CCSD(T) in a triple-zeta basis, and MP2 in a quadruple-zeta one, in the DFT code (3 atoms): 84 s on 8 vCPUs (Intel Xeon).", "CCSD(T) in a triple-zeta basis, and MP2 in a quadruple-zeta one, in the DFT code, 2 runs (1 to 2 atoms): 3 to 11 s each on 4 vCPUs (AMD EPYC).", "PBE0-D3(BJ) single points of the two unrelaxed fragments, in the DFT code (1 atoms): 11 s on 4 vCPUs (AMD EPYC)."]}